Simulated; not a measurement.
{"property": "binding energies and charge levels of a defect pair", "host": "zinc-blende CdTe", "formula": "CdTe", "space_group": "F-43m", "defect": "P on a site of Te next to a vacancy of Cd", "symbol": "P_Te–v_Cd", "method": "The defects' values and the gaps are calculated by DFT, and not measured. The main ones are the hybrid HSE06's, with r²SCAN's beside them where those were obtained. The program is the DFT code (and for some runs version 0.2.0), a plane-wave PAW code, at 420 eV, with one mean-value k-point in each supercell. In every functional the cell is held at r²SCAN's lattice, and the host's sites and the distances between them are r²SCAN's. At each charge r²SCAN relaxed many starts in the small cell (sites, bonds made or broken, spins and random moves), and the best of those in the main cell. HSE06 then relaxed the best few at the charges that might be stable, with further starts where a carrier might settle on one atom. Charged cells have Kumagai and Oba's correction (Phys. Rev. B 89, 195205), by our own code, with the static permittivity. Band edges are the perfect crystal's in the same functional, a hybrid's from a coarse mesh plus r²SCAN's change to a fine one, and they aren't shifted to the measured gap. As a check of the size, r²SCAN's lowest structures were relaxed again in the large cell. There is no spin–orbit coupling, dispersion term or vibrational energy. Each run's spin is collinear and fixed. Open shells with no net spin were tried only on dangling bonds in a covalent crystal, or where some moments had turned over by themselves. Holes on separate anions were mostly tried only with parallel spins, so their net spin is undecided.", "known_error": "Against 60 measured levels of pairs, most of them in Si and none a deep one in an oxide, this method's HSE06 missed by 0.09 eV on average and by at most 0.42, so close levels or spins may be in the wrong order, and 14 of the 60 came out metastable or at or beyond a band's edge. Against 18 measured binding energies HSE06 missed by 0.21 eV on average and by at most 0.74, nearly always binding too strongly. Other functionals' values weren't checked against measurements. Levels in wide-gap oxides and nitrides are probably less sure, since they move with the share of exact exchange. The large cell moved about 95% of r²SCAN's levels and bindings by 0.09 eV or less, though it tends to move a layered host's further. Searching 61 defects again, with three times the random moves, found a lower state in HSE06 for 5 of them, by 0.2 to 0.5 eV, and at 7 of 183 stable charges.", "definitions": "The two parts are nearest neighbours of their kinds of site, and an interstitial lies beside its partner or on an atom beside it. A binding energy is the separate parts' energy less the pair's, so it's positive where they attract. At a fixed charge the parts share it in the cheapest way that their counted states allow, which may leave a hole (h⁺) or an electron (e⁻) to the crystal. At a given Fermi level each has its own stable charge, and electrons come and go at that level. A neutral defect is the lowest of its neutral state and its charged ones with their carriers given to the crystal, at the band's edge or self-trapped. Each charge has the lowest sites, shape and spin that were found for it, so a level may join states on unlike sites. Levels are thermodynamic. Stable charges, structures and unlabelled values are HSE06's. A level at or just beyond an edge is of a localised state, and may lie inside the real gap, above all where HSE06's is too narrow. Another functional's values are for the same charges, from its own valence band, and may lie outside its own gap. They're left out where no such state was obtained in it, or its lowest isn't counted. A state isn't counted if a carrier has over 30% of its weight spread on the far half of the atoms, so shallow, hydrogen-like levels are missing, and such a donor or acceptor shows as charged across the gap. Nor is one in which the host breaks down at an extreme charge, by joining its anions with more holes than the parts bring or by further atoms leaving their sites, though most that have a milder charge's shape do count, as do most pairs with v_O at +2. Such states weren't searched in full. A state's energy is its cell's less the perfect cell's, with its electrons exchanged at the valence band's top and no reservoir for its atoms. Its nearest atoms are in Å from its middle. An atom's moment is the spin in its share of the cell, which can be a neighbour's dangling bond's. A small v is a vacancy.", "notes_with_values_in_HSE06_unless_they_name_another_method": ["Some of these results are doubtful; see the notes after them."], "band_gap_eV": {"HSE06": 1.51, "r2SCAN": 1.17}, "binding_energies": {"at_fixed_charge": [{"reaction": "P_Te(+1) + v_Cd(0) + 2 h⁺ → P_Te–v_Cd(+3)", "doubt": "Undecided, since in HSE06 it would move by -0.5 eV with the rearranged states that aren't counted.", "binding_eV": {"HSE06": 2.12}}, {"reaction": "P_Te(+1) + v_Cd(0) → P_Te–v_Cd(+1)", "binding_eV": {"HSE06": 1.34}}, {"reaction": "P_Te(-1) + v_Cd(0) → P_Te–v_Cd(-1)", "binding_eV": {"HSE06": 0.3, "r2SCAN": 0.24, "r2SCAN_in_the_large_cell": 0.25}}, {"reaction": "P_Te(-1) + v_Cd(-1) → P_Te–v_Cd(-2)", "binding_eV": {"HSE06": 0.01, "r2SCAN": -0.16, "r2SCAN_in_the_large_cell": -0.17}}], "by_fermi_level_in_HSE06": [{"fermi_level": "the valence band's top", "reaction": "P_Te(+1) + v_Cd(0) → P_Te–v_Cd(+3) + 2 e⁻", "doubt": "Undecided, since in HSE06 it would move by -0.5 eV with the rearranged states that aren't counted.", "binding_eV": {"HSE06": 2.12}}, {"fermi_level": "mid-gap", "reaction": "P_Te(-1) + v_Cd(-2) → P_Te–v_Cd(-1) + 2 e⁻", "binding_eV": {"HSE06": -0.13}}, {"fermi_level": "the conduction band's bottom", "reaction": "P_Te(-1) + v_Cd(-2) → P_Te–v_Cd(-2) + e⁻", "binding_eV": {"HSE06": -1.06}}], "between_neutral_defects_in_HSE06": {"binding_eV": {"HSE06": 0.79}, "with_their_carriers_in_the_crystal": ["P_Te(-1)"]}}, "stable_charges_in_HSE06": [3, 1, -1, -2], "charge_transition_levels": [{"transition": "(+3/+1)", "above_valence_band_eV": {"HSE06": 0.39, "r2SCAN": 0.13, "r2SCAN_in_the_large_cell": 0.13}, "below_conduction_band_in_HSE06_eV": 1.12}, {"transition": "(+1/-1)", "above_valence_band_eV": {"HSE06": 0.65, "r2SCAN": 0.34, "r2SCAN_in_the_large_cell": 0.35}, "below_conduction_band_in_HSE06_eV": 0.86}, {"transition": "(-1/-2)", "above_valence_band_eV": {"HSE06": 0.93, "r2SCAN": 0.54, "r2SCAN_in_the_large_cell": 0.53}, "below_conduction_band_in_HSE06_eV": 0.58}], "levels_of_metastable_charges_between": [{"transition": "(+3/+2)", "above_valence_band_eV": {"HSE06": 0.53, "r2SCAN": 0.25}, "below_conduction_band_in_HSE06_eV": 0.98}, {"transition": "(+2/+1)", "above_valence_band_eV": {"HSE06": 0.25, "r2SCAN": 0.01}, "below_conduction_band_in_HSE06_eV": 1.27}, {"transition": "(+1/0)", "above_valence_band_eV": {"HSE06": 0.82, "r2SCAN": 0.48}, "below_conduction_band_in_HSE06_eV": 0.7}, {"transition": "(0/-1)", "above_valence_band_eV": {"HSE06": 0.49, "r2SCAN": 0.21}, "below_conduction_band_in_HSE06_eV": 1.02}], "parts_alone": {"P_Te": {"stable_charges_in_HSE06": [1, -1], "charge_transition_levels": [{"transition": "(+1/-1)", "above_valence_band_eV": {"HSE06": 0.13}, "below_conduction_band_in_HSE06_eV": 1.38}]}, "v_Cd": {"stable_charges_in_HSE06": [0, -2], "charge_transition_levels": [{"transition": "(0/-2)", "above_valence_band_eV": {"HSE06": 0.54, "r2SCAN": 0.23, "r2SCAN_in_the_large_cell": 0.22}, "below_conduction_band_in_HSE06_eV": 0.97}], "levels_of_metastable_charges_between": [{"transition": "(0/-1)", "above_valence_band_eV": {"HSE06": 0.65, "r2SCAN": 0.14, "r2SCAN_in_the_large_cell": 0.12}, "below_conduction_band_in_HSE06_eV": 0.87}, {"transition": "(-1/-2)", "above_valence_band_eV": {"HSE06": 0.44, "r2SCAN": 0.32, "r2SCAN_in_the_large_cell": 0.32}, "below_conduction_band_in_HSE06_eV": 1.07}]}}, "states": [{"method": "HSE06", "charge": 3, "stable_for_fermi_levels_eV": [0.0, 0.39], "net_spin_μB": 0, "structure": "One P lies between the sites, with 3 Te at 2.55 Å. A 4-fold site of Te is empty, 4.56 Å from the P. A 4-fold site of Cd is empty, 1.72 Å from the P. The two empty sites are 2.84 Å apart.", "energy_eV": {"HSE06": 14489.234}, "of_which_Kumagai_Oba_correction_eV": 0.575, "nearest_atoms": ["P 1.21 -1.21 1.21", "Te 1.74 -1.74 -1.23", "Te -1.23 -1.74 1.74", "Te 1.74 1.23 1.74", "Cd 3.56 -3.56 0.22", "Cd 0.22 -3.56 3.56", "Cd 3.56 -0.22 3.56", "Cd -3.48 3.48 0.59", "Cd -3.48 -0.59 -3.48", "Cd 0.59 3.48 -3.48"]}, {"method": "HSE06", "charge": 2, "stable_for_fermi_levels_eV": null, "net_spin_μB": 1, "structure": "One P lies between the sites, with 3 Te at 2.66 to 2.67 Å. A 4-fold site of Te is empty, 4.14 Å from the P. A 4-fold site of Cd is empty, 1.30 Å from the P. The two empty sites are 2.84 Å apart. Its largest moments, in μB, are 0.53 on P, 0.12 on Te, 0.12 on Te and 0.12 on Te.", "energy_eV": {"HSE06": 14489.769}, "of_which_Kumagai_Oba_correction_eV": 0.2}, {"method": "HSE06", "charge": 1, "stable_for_fermi_levels_eV": [0.39, 0.65], "net_spin_μB": 0, "structure": "One Te lies between the sites, with 1 P at 2.48 Å and 1 Te at 2.80 Å. One P lies on a 4-fold site of Te, with 1 Te at 2.48 Å and 3 Cd at 2.54 to 2.60 Å. A 4-fold site of Cd is empty, 1.12 Å from the Te and 2.90 Å from the P. A 4-fold site of Te is empty, 2.60 Å from the Te and 4.67 Å from the P. The two empty sites are 2.84 Å apart. Those two atoms are 2.48 Å apart.", "energy_eV": {"HSE06": 14490.016}, "of_which_Kumagai_Oba_correction_eV": 0.006, "nearest_atoms": ["Te -0.36 0.19 -0.32", "P -1.64 -0.64 1.65", "Cd -3.17 -2.18 0.33", "Cd -2.89 1.01 3.22", "Cd 0.03 -1.92 3.17", "Te -1.54 2.50 -1.38", "Te 1.74 2.65 1.72", "Cd -0.29 -2.55 -3.38", "Cd 3.88 -2.60 0.56", "Cd 3.92 1.45 -3.48"], "next_state_found": {"method": "HSE06", "higher_by_eV": {"HSE06": 0.43}, "net_spin_μB": 0, "structure": "One Te lies between the sites, with 1 P at 2.50 Å and 2 Cd at 2.88 to 2.90 Å. One P lies between the sites, with 2 Te at 2.50 to 2.54 Å and 2 Cd at 2.57 to 2.78 Å. A 4-fold site of Te is empty, 1.18 Å from the Te and 3.62 Å from the P. A 4-fold site of Te is empty, 3.48 Å from the Te and 1.95 Å from the P. A 4-fold site of Cd is empty, 2.15 Å from the Te and 3.22 Å from the P. Those two atoms are 2.50 Å apart. Of the host's other atoms, these have drawn apart: Cd–Te from 2.84 to 3.76 Å."}}, {"method": "HSE06", "charge": 0, "stable_for_fermi_levels_eV": null, "net_spin_μB": 1, "structure": "One Te lies between the sites, with 1 P at 2.45 Å and 2 Cd at 2.90 to 2.91 Å. One P lies between the sites, with 1 Te at 2.45 Å and 2 Cd at 2.61 Å. A 4-fold site of Te is empty, 1.19 Å from the Te and 3.63 Å from the P. A 4-fold site of Te is empty, 3.49 Å from the Te and 1.23 Å from the P. A 4-fold site of Cd is empty, 2.21 Å from the Te and 2.60 Å from the P. Those two atoms are 2.45 Å apart. Its largest moments, in μB, are 0.73 on P.", "energy_eV": {"HSE06": 14490.832}, "of_which_Kumagai_Oba_correction_eV": 0}, {"method": "HSE06", "charge": -1, "stable_for_fermi_levels_eV": [0.65, 0.93], "net_spin_μB": 0, "structure": "One Te lies between the sites, with 1 P at 2.55 Å and 3 Cd at 2.87 to 3.16 Å. One P lies between the sites, with 3 Cd at 2.52 to 2.60 Å and 1 Te at 2.55 Å. A 4-fold site of Te is empty, 1.04 Å from the Te and 3.55 Å from the P. A 4-fold site of Te is empty, 3.68 Å from the Te and 1.17 Å from the P. A 4-fold site of Cd is empty, 6.31 Å from the Te and 3.97 Å from the P. Those two atoms are 2.55 Å apart.", "energy_eV": {"HSE06": 14491.321}, "of_which_Kumagai_Oba_correction_eV": 0.173, "nearest_atoms": ["Te -1.59 -0.54 1.59", "P 0.22 -0.55 -0.22", "Cd -0.17 1.90 0.17", "Te 4.10 -0.01 -4.10", "Te 1.15 2.95 -4.09", "Te 4.09 2.95 -1.14", "Cd -0.68 -1.74 -2.35", "Cd 2.35 -1.74 0.68", "Cd -0.49 -1.99 3.81", "Cd -3.81 -1.99 0.49", "Cd -4.25 1.84 4.25"], "next_state_found": {"method": "HSE06", "higher_by_eV": {"HSE06": 0.19}, "net_spin_μB": 0, "structure": "One Cd lies between the sites, with 1 P at 2.63 Å and 3 Te at 2.91 to 3.30 Å. One Te lies between the sites, with 1 P at 2.56 Å and 2 Cd at 2.93 Å. One P lies 0.62 Å from a 4-fold site of Te, with 1 Te at 2.56 Å and 3 Cd at 2.57 to 2.63 Å. A 4-fold site of Cd is empty, 1.03 Å from the Cd, 5.57 Å from the Te and 3.46 Å from the P. A 4-fold site of Te is empty, 6.13 Å from the Cd, 1.62 Å from the Te and 4.15 Å from the P. A 4-fold site of Cd is empty, 3.61 Å from the Cd, 1.72 Å from the Te and 2.71 Å from the P."}}, {"method": "HSE06", "charge": -2, "stable_for_fermi_levels_eV": [0.93, 1.51], "net_spin_μB": 1, "structure": "One P lies 0.39 Å from a 4-fold site of Te, with 3 Cd at 2.52 Å. A 4-fold site of Cd is empty, 3.23 Å from the P. Its largest moments, in μB, are 0.87 on P.", "energy_eV": {"HSE06": 14492.25}, "of_which_Kumagai_Oba_correction_eV": 0.538, "nearest_atoms": ["P -0.93 -0.93 0.93", "Cd -2.20 -2.20 -0.84", "Cd -2.20 0.84 2.20", "Cd 0.84 -2.20 2.20", "Te -0.56 2.40 -2.40", "Te 2.40 -0.56 -2.40", "Te 2.40 2.40 0.56"]}, {"method": "HSE06", "charge": -3, "stable_for_fermi_levels_eV": null, "net_spin_μB": 0, "structure": "One P lies 0.35 Å from a 4-fold site of Te, with 3 Cd at 2.47 Å. A 4-fold site of Cd is empty, 2.49 Å from the P.", "energy_eV": {"HSE06": 14493.939}, "of_which_Kumagai_Oba_correction_eV": 1.093}], "search": {"charges_tried": [-5, -4, -3, -2, -1, 0, 1, 2, 3, 4, 5], "r2SCAN_relaxations_in_the_small_cell": 635, "r2SCAN_relaxations_in_the_main_cell": 75, "HSE06_relaxations": 38}, "host_crystal": {"lattice": "relaxed in r²SCAN", "primitive_cell_Å": ["3.2787 -3.2787 0.0000", "-3.2787 0.0000 -3.2787", "3.2787 3.2787 0.0000"], "atoms_Å": ["Cd 0.0000 0.0000 0.0000", "Te 1.6394 -1.6394 -1.6393"], "static_permittivity_in_r2SCAN_xx_yy_zz": [10.7, 10.7, 10.7], "supercells": {"small": {"atoms": 64, "nearest_image_Å": 13.1}, "main": {"atoms": 216, "nearest_image_Å": 19.7, "matrix": [[-3, -6, -3], [-3, 0, 3], [-3, 0, -3]], "k_point": [0.23, -0.23, -0.25]}, "large": {"atoms": 304, "nearest_image_Å": 24.1}}}, "notes_on_the_results": {"notes_with_values_in_HSE06_unless_they_name_another_method": ["P_Te–v_Cd(+3) is metastable: in r²SCAN the same atoms are 0.35 eV lower as another defect, which isn't counted and wasn't itself searched. There: One P lies on a 4-fold site of Cd, with 3 Te at 2.57 Å. A 4-fold site of Te is empty, 2.85 Å from the P.", "P_Te–v_Cd(+1) has more of the host's atoms off their sites than at -3, so its further carriers may be held by the rearranged host as much as by the defect.", "P_Te–v_Cd(0) has more of the host's atoms off their sites than at -3, so its further carriers may be held by the rearranged host as much as by the defect.", "P_Te–v_Cd(-1) has more of the host's atoms off their sites than at -3, so its further carriers may be held by the rearranged host as much as by the defect.", "In r²SCAN, at some Fermi levels, the atoms of P_Te–v_Cd are lower as another defect of charge +3, which isn't counted. There: One P lies on a 4-fold site of Cd, with 3 Te at 2.57 Å. A 4-fold site of Te is empty, 2.85 Å from the P.", "P_Te(+1) has more of the host's atoms off their sites than at -1, so its further carriers may be held by the rearranged host as much as by the defect.", "For P_Te(0), 4 of 4 relaxations in HSE06 gave no result, so a lower state may be missing.", "v_Cd(+2) has a state in which atoms of the host have joined or left their sites to take the further holes, which isn't counted. It would lie under the less positive charges for a Fermi level below 0.26 eV."]}, "run_times": ["search of many r²SCAN relaxations, four at a time, in the small cell, 16 runs (63 to 64 atoms): 2,518 to 5,675 s each on 16 vCPUs (AMD EPYC, Intel Xeon).", "r²SCAN relaxation, in the main cell, 77 runs: 7 to 46 s each on one H100.", "HSE06 band edges, in the primitive cell (2 atoms): 16 s on 32 vCPUs (AMD EPYC).", "r²SCAN band edges, in the primitive cell, 2 runs (2 atoms): 8 to 29 s each on 32 vCPUs (AMD EPYC).", "HSE06 relaxation, in the main cell, 39 runs: 29 to 149 s each on one H100.", "r²SCAN relaxation, in the large cell, 6 runs: 12 to 38 s each on one H100."]}